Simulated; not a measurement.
{"material": "amorphous SiO₂/largely crystalline HfO₂ with an oxide layer of 50% Ba and 50% Tl", "family": "dipole layers between amorphous silica and largely crystalline hafnia", "design": {"dopant": "Tl", "codopant": "Ba", "share": 50}, "added_cations_1e14_per_cm2": {"Ba": 3.63, "Tl": 3.63}, "method": "Learned potentials made this structure. NEP89 quenched the two films, and PET-MAD relaxed them, and then, with every mass set to 25 u, melted the middle of the stack at 5000 K, held it at 3200 K for 4.5 ps, cooled it to 1400 K in 9 ps and then to 100 K, and relaxed it. r²SCAN at 500 eV (PAW, Γ point, dipole correction) then relaxed it for up to 12 steps, towards 0.12 eV/Å. Atoms tagged 0 stayed where the potentials put them, and those tagged 2 moved as one body. The undoped stacks' and crystalline oxides' values were calculated beforehand in the DFT code, with the same PAW files. A threshold shift is the vacuum step of a blank, which is the same stack with a layer of HfO₂, less this stack's.", "check_against_measurements": "This method missed its check: for six elements, differences between mean shifts were 0.32 V off, where 0.25 was allowed and predicting no change gives 0.44. That supports a large change's direction, and not its size. The other quantities are unchecked. No measured shift was compared for Ba. No measured shift was compared for Tl.", "limits": "There is no silicon channel, gate metal or fixed charge, and the layer was put at the interface by hand. The potentials have no explicit long-range electrostatics. PET-MAD's energies favour large dipoles more than r²SCAN's do, so it probably exaggerates differences between layers. The slab's free faces can set its gap. The melt's height is fixed by an assumed volume for each oxide, which the added thickness mostly repeats.", "note": "This is one small glass. Its step scatters from glass to glass by 0.6 to 1.2 V, depending on the layer, so only the mean of many is a prediction. A state's shares are as the DFT code divides it among the atoms, and another division would give other shares.", "zero_of_the_shifts": "The blank only adds HfO₂ to HfO₂, which should shift nothing, yet its vacuum step lies 0.26 ± 0.05 V from that of the stack with no layer, for an unknown cause. So the zero of these shifts is unsure by about that much, and those from the blank were mostly more negative than the measured ones.", "threshold_shift_of_all_cells_V": {"mean": -1.198, "standard_error": 0.087, "cells": 123, "mean_from_the_stack_with_no_layer": -0.944}, "r2SCAN": {"vacuum_step_hafnia_less_silica_eV": 0.396, "slab_gap_eV": 3.099, "highest_filled_state_shares": {"Si": 0.0, "O": 0.54, "Hf": 0.04, "Ba": 0.01, "Tl": 0.41}, "lowest_empty_state_shares": {"Si": 0.07, "O": 0.46, "Hf": 0.01, "Ba": 0.05, "Tl": 0.41}, "threshold_shift_V": -1.905, "largest_force_left_eV_per_angstrom": 0.064, "dopants": {"Ba": {"effective_coordination_number": 4.7, "oxygen_bond_angstrom": 2.661, "share_of_its_oxygens_on_Si": 0.47, "share_of_its_oxygens_on_Hf": 0.53}, "Tl": {"effective_coordination_number": 3.58, "oxygen_bond_angstrom": 2.604, "share_of_its_oxygens_on_Si": 0.47, "share_of_its_oxygens_on_Hf": 0.6}}, "Si_O_Si_bridges": 45, "oxygens_on_one_Si": 6, "O_O_bonds": 0}, "structure_from_the_learned_potentials": {"cell_angstrom": [10.5, 10.5, 30.0], "elements": "Si O O O O O O Si O Si O O Si O Si Si O O O O O O O Si O Si Si Si O Si O O Si O Si O O O Si Si O O O O O O Si Si O O O O O O Si Si O O O O O Si Si O O O O Si O Si O Si O Hf Hf O Hf Hf Hf O O Hf Hf O O Hf Hf O Hf O O O O O O O Hf O Hf Hf O O O Hf O O O O O O Hf O O Hf O O O Hf O O O Hf O O O Hf O Hf O O O O O O O Hf Hf O Hf Hf O O O O Ba Ba O Ba Tl O O O O O Tl Ba Tl Tl", "tags": "00010101010100010110011010101001110000010110100111100011001011001011111012222121222122121121212221111221221122111111122222211221112121211221211111111111111111", "positions_angstrom": [[4.192, 7.309, 6.609], [10.113, 2.678, 7.286], [5.676, 0.878, 5.488], [4.224, 4.975, 12.658], [7.445, 2.252, 6.993], [4.382, 7.593, 13.02], [2.158, 2.069, 6.764], [5.475, 8.36, 12.134], [2.629, 6.923, 6.382], [0.014, 2.735, 14.098], [1.363, 6.406, 8.71], [2.481, 5.747, 10.967], [7.486, 5.762, 8.944], [6.693, 7.176, 8.831], [5.198, 10.013, 6.307], [8.637, 0.26, 10.121], [8.448, 8.192, 6.743], [7.769, 5.646, 10.542], [9.172, 7.988, 11.597], [10.499, 6.681, 6.342], [5.989, 3.708, 5.62], [3.633, 3.371, 10.612], [1.125, 7.957, 10.766], [3.377, 1.341, 7.56], [0.661, 9.754, 12.653], [1.363, 6.176, 7.082], [0.468, 0.725, 11.875], [5.959, 2.256, 6.37], [5.712, 9.803, 12.815], [1.162, 3.162, 7.446], [6.44, 9.789, 7.328], [8.742, 5.727, 12.909], [1.206, 6.407, 10.291], [10.176, 0.18, 10.575], [8.837, 1.728, 7.59], [5.156, 6.067, 6.25], [8.263, 9.516, 9.146], [6.666, 4.734, 7.99], [5.213, 7.354, 9.448], [10.372, 5.56, 12.711], [4.788, 8.552, 5.703], [9.262, 2.846, 15.065], [4.882, 5.854, 10.151], [4.737, 2.256, 7.47], [6.446, 1.756, 13.344], [1.644, 3.34, 9.001], [6.424, 5.077, 6.396], [7.075, 0.306, 13.005], [7.655, 0.398, 11.404], [3.11, 6.466, 14.881], [0.407, 4.257, 13.446], [8.926, 6.031, 8.26], [8.643, 1.626, 9.198], [3.774, 10.405, 6.976], [4.338, 6.149, 13.859], [8.139, 6.716, 11.756], [4.245, 7.67, 8.207], [7.83, 5.786, 5.895], [5.078, 8.496, 10.57], [1.404, 4.589, 6.759], [0.495, 7.035, 13.164], [0.234, 8.27, 12.086], [8.938, 6.659, 6.75], [8.978, 0.225, 6.978], [7.981, 10.1, 14.098], [2.813, 1.052, 9.057], [0.024, 5.556, 11.054], [2.448, 2.338, 10.041], [1.764, 1.588, 11.323], [3.846, 4.96, 11.077], [6.793, 7.423, 12.254], [8.029, 9.513, 7.536], [6.054, 9.626, 18.816], [9.611, 1.46, 24.086], [4.363, 9.293, 22.985], [0.864, 7.854, 24.509], [6.112, 1.458, 24.086], [2.573, 7.753, 16.413], [9.611, 6.709, 24.085], [4.394, 9.554, 20.836], [2.613, 8.177, 22.692], [7.861, 9.296, 22.988], [2.612, 6.706, 24.082], [4.431, 4.213, 20.817], [0.859, 5.414, 24.451], [0.862, 4.043, 22.983], [9.818, 5.401, 20.393], [7.857, 5.416, 24.458], [2.501, 0.31, 20.422], [0.813, 9.469, 20.898], [7.863, 2.608, 24.512], [2.112, 9.427, 15.604], [6.112, 2.929, 22.697], [1.343, 2.082, 14.724], [7.863, 7.858, 24.512], [4.361, 7.855, 24.511], [7.86, 4.046, 22.986], [0.977, 6.689, 20.458], [7.874, 8.496, 18.901], [6.07, 0.442, 20.315], [7.846, 9.59, 20.752], [2.612, 2.926, 22.691], [4.36, 2.605, 24.511], [4.403, 8.261, 19.105], [7.857, 0.167, 24.461], [9.6, 0.207, 22.501], [4.393, 2.695, 16.735], [9.092, 1.568, 18.621], [0.864, 2.605, 24.51], [2.607, 0.202, 22.5], [2.644, 5.472, 20.242], [6.188, 4.324, 18.757], [4.267, 6.746, 20.529], [4.556, 3.035, 18.678], [0.896, 1.441, 20.184], [2.905, 4.211, 18.716], [9.777, 9.571, 18.827], [0.862, 9.293, 22.984], [9.611, 8.181, 22.697], [6.107, 0.206, 22.5], [0.859, 0.164, 24.453], [4.362, 4.044, 22.984], [2.608, 5.452, 22.499], [7.844, 4.542, 20.847], [10.127, 1.749, 12.781], [6.112, 6.706, 24.085], [6.106, 5.455, 22.499], [5.956, 5.551, 20.388], [7.854, 1.671, 20.845], [6.353, 7.13, 19.195], [4.362, 0.164, 24.456], [6.292, 1.811, 18.796], [6.113, 8.18, 22.697], [4.084, 1.485, 19.951], [9.6, 5.456, 22.5], [7.861, 2.975, 19.332], [9.604, 0.458, 20.319], [9.612, 2.931, 22.697], [2.612, 1.457, 24.083], [0.835, 8.186, 19.15], [4.362, 5.413, 24.455], [2.695, 6.997, 18.56], [9.428, 4.266, 18.782], [0.931, 4.256, 20.871], [3.468, 0.86, 15.034], [6.385, 8.226, 15.385], [9.246, 7.051, 19.356], [9.993, 10.159, 16.033], [6.558, 2.915, 11.19], [0.636, 7.714, 17.146], [8.158, 8.443, 16.965], [5.671, 5.789, 14.656], [4.393, 8.298, 17.031], [2.525, 9.489, 18.906], [2.399, 4.239, 16.153], [6.806, 3.511, 15.311], [0.64, 2.631, 18.052], [9.365, 6.114, 16.738]]}, "structure_after_r2SCAN": {"cell_angstrom": [10.5, 10.5, 30.0], "elements": "Si O O O O O O Si O Si O O Si O Si Si O O O O O O O Si O Si Si Si O Si O O Si O Si O O O Si Si O O O O O O Si Si O O O O O O Si Si O O O O O Si Si O O O O Si O Si O Si O Hf Hf O Hf Hf Hf O O Hf Hf O O Hf Hf O Hf O O O O O O O Hf O Hf Hf O O O Hf O O O O O O Hf O O Hf O O O Hf O O O Hf O O O Hf O Hf O O O O O O O Hf Hf O Hf Hf O O O O Ba Ba O Ba Tl O O O O O Tl Ba Tl Tl", "tags": "00010101010100010110011010101001110000010110100111100011001011001011111012222121222122121121212221111221221122111111122222211221112121211221211111111111111111", "positions_angstrom": [[4.192, 7.309, 6.609], [10.113, 2.678, 7.286], [5.676, 0.878, 5.488], [4.373, 4.85, 12.557], [7.445, 2.252, 6.993], [4.532, 7.475, 12.938], [2.158, 2.069, 6.764], [5.568, 8.346, 12.096], [2.629, 6.923, 6.382], [0.158, 2.644, 13.971], [1.363, 6.406, 8.71], [2.55, 5.672, 10.936], [7.486, 5.762, 8.944], [6.693, 7.176, 8.831], [5.198, 10.013, 6.307], [8.685, 0.256, 10.107], [8.448, 8.192, 6.743], [7.834, 5.632, 10.521], [9.296, 7.976, 11.524], [10.499, 6.681, 6.342], [5.989, 3.708, 5.62], [3.702, 3.326, 10.524], [1.273, 7.941, 10.783], [3.377, 1.341, 7.56], [0.715, 9.763, 12.624], [1.363, 6.176, 7.082], [0.493, 0.735, 11.85], [5.959, 2.256, 6.37], [5.805, 9.774, 12.805], [1.162, 3.162, 7.446], [6.44, 9.789, 7.328], [8.832, 5.746, 12.888], [1.291, 6.392, 10.298], [10.232, 0.161, 10.529], [8.837, 1.728, 7.59], [5.156, 6.067, 6.25], [8.263, 9.516, 9.146], [6.666, 4.734, 7.99], [5.213, 7.354, 9.448], [10.463, 5.547, 12.703], [4.788, 8.552, 5.703], [9.521, 2.738, 15.062], [4.922, 5.838, 10.093], [4.737, 2.256, 7.47], [6.552, 1.684, 13.358], [1.644, 3.34, 9.001], [6.424, 5.077, 6.396], [7.201, 0.259, 12.972], [7.692, 0.39, 11.362], [3.389, 6.258, 14.787], [0.503, 4.222, 13.385], [8.926, 6.031, 8.26], [8.643, 1.626, 9.198], [3.774, 10.405, 6.976], [4.595, 6.015, 13.745], [8.255, 6.715, 11.702], [4.245, 7.67, 8.207], [7.83, 5.786, 5.895], [5.095, 8.513, 10.551], [1.404, 4.589, 6.759], [0.579, 7.033, 13.154], [0.334, 8.265, 12.067], [8.938, 6.659, 6.75], [8.978, 0.225, 6.978], [8.197, 10.028, 13.945], [2.813, 1.052, 9.057], [0.094, 5.561, 11.042], [2.466, 2.338, 10.029], [1.8, 1.588, 11.303], [3.923, 4.9, 11.011], [6.923, 7.472, 12.142], [8.029, 9.513, 7.536], [6.811, 8.968, 18.472], [10.363, 0.778, 23.715], [5.115, 8.612, 22.614], [1.616, 7.173, 24.139], [6.864, 0.777, 23.716], [3.182, 7.676, 16.267], [10.363, 6.028, 23.714], [5.11, 8.881, 20.456], [3.365, 7.495, 22.322], [8.613, 8.615, 22.618], [3.364, 6.025, 23.711], [5.204, 3.514, 20.427], [1.61, 4.732, 24.081], [1.614, 3.361, 22.613], [10.551, 4.708, 20.037], [8.609, 4.734, 24.088], [3.235, -0.378, 20.028], [1.589, 8.797, 20.537], [8.615, 1.927, 24.141], [2.784, 9.334, 15.402], [6.864, 2.247, 22.326], [1.508, 1.865, 14.317], [8.615, 7.176, 24.142], [5.113, 7.173, 24.14], [8.612, 3.364, 22.616], [1.658, 6.018, 20.224], [8.618, 7.84, 18.576], [6.804, -0.208, 19.949], [8.575, 8.932, 20.407], [3.364, 2.245, 22.321], [5.112, 1.924, 24.14], [5.179, 7.559, 18.819], [8.609, -0.515, 24.09], [10.352, -0.474, 22.13], [5.038, 2.187, 16.432], [9.838, 0.886, 18.208], [1.616, 1.923, 24.139], [3.359, -0.479, 22.129], [3.357, 4.874, 19.93], [6.916, 3.68, 18.323], [5.05, 6.049, 20.221], [5.255, 2.398, 18.382], [1.633, 0.769, 19.836], [3.628, 3.633, 18.386], [10.47, 8.924, 18.542], [1.614, 8.611, 22.613], [10.362, 7.499, 22.326], [6.859, -0.476, 22.13], [1.61, -0.518, 24.083], [5.114, 3.362, 22.613], [3.36, 4.77, 22.128], [8.582, 3.842, 20.458], [10.073, 1.803, 12.619], [6.864, 6.025, 23.715], [6.858, 4.774, 22.128], [6.717, 4.85, 20.025], [8.605, 1.027, 20.443], [7.108, 6.461, 18.872], [5.114, -0.518, 24.086], [6.999, 1.164, 18.429], [6.865, 7.498, 22.326], [4.809, 0.805, 19.594], [10.351, 4.774, 22.129], [8.605, 2.305, 18.898], [10.329, -0.167, 19.977], [10.363, 2.249, 22.326], [3.364, 0.776, 23.713], [1.504, 7.507, 18.902], [5.113, 4.731, 24.084], [3.347, 6.402, 18.383], [10.182, 3.598, 18.406], [1.666, 3.573, 20.486], [3.841, 0.856, 14.513], [6.962, 8.022, 15.178], [10.014, 6.385, 18.984], [10.566, 9.81, 15.934], [6.716, 2.979, 11.327], [1.312, 7.286, 16.856], [8.86, 7.87, 16.632], [5.989, 5.655, 14.413], [5.111, 7.66, 16.798], [3.205, 8.874, 18.432], [3.066, 3.968, 15.998], [7.11, 3.431, 15.341], [1.453, 2.039, 17.75], [10.117, 5.616, 16.346]]}, "run_times": ["melt and quench of 2 cells with the learned potential PET-MAD, 64 runs (158 atoms): 1,939 to 5,186 s each on 4 vCPUs (AMD EPYC, Intel Xeon).", "r²SCAN relaxation, 123 runs (158 atoms): 122 to 1,612 s each on 16 vCPUs (AMD EPYC, Intel Xeon).", "HSE06 single point, 4 runs (158 atoms): 371 to 1,193 s each on 16 vCPUs (AMD EPYC, Intel Xeon)."]}